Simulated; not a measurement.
{"formula": "Sc2TeO6", "space_group": "P4_2/mnm", "property": "point defect", "of": {"defect": "Cl on O's site", "site": ["O", "4f", 0.2889, 0.2889, 0]}, "method": {"name": "r²SCAN supercell at one k-point, searched from several starting structures in PBEsol, relaxed in VASP, given its energies by single points in our DFT code, corrected for its size, and set against HSE06's band edges", "program": "VASP 6.6.1 for the supercells' structures, with our DFT code for their energies, our DFT code for the band edges and the permittivity, and pydefect 0.10.1 for the correction", "known_error": "Twenty donors' levels were 0.15 eV from measured ones on average, but the seven deeper than 0.1 eV were 0.4 off and the worst 1.4; formation energies were 0.5 eV off for Schottky and Frenkel pairs, nearly all in halides, and a like calculation of neutral oxygen vacancies was 0.8 eV off. All those tests but the oxygen vacancies' had VASP's energies for the supercells, and not our DFT code's. The cells weren't relaxed again in our DFT code, which would usually change the energies only slightly."}, "notes": ["The remaining notes are on the crystal's structure and ground state.", "The gap in r²SCAN is typically 20 to 30% too narrow, by our tests."], "caution": "Some of these results are doubtful; see the notes after them.", "values": {"host_band_gap_eV": 4.35, "stable_charges": [1], "further_charges_may_be_stable": true, "transition_levels": [], "formation_energy_with_fermi_level_at_valence_band_top_eV": {"+1": 0.71}, "formation_energy_with_fermi_level_in_mid_gap_eV": 2.88, "growth_for_these_energies": {"favours_the_defect": "most", "chemical_potentials_from_elements_at_0_K_eV": {"Cl": -1.2, "O": -1.36}, "in_equilibrium_with": ["Cl₂ gas at 1000 K and 1 bar", "solid Sc₆TeO₁₂ (structure by analogy)", "solid Sc₂Te₅O₁₃ from the Materials Project"]}}, "structure": {"cell": {"a": 4.739, "c": 9.46}, "sites": [["Sc", "4e", 0, 0, 0.3351], ["Te", "2a", 0, 0, 0], ["O", "4f", 0.2889, 0.2889, 0], ["O", "8j", 0.3117, 0.3117, 0.3463]], "relaxed_in": "r²SCAN", "starting_structure": "a calculated one from the Alexandria database"}, "ground_state": {"method": "r²SCAN", "program": "our DFT code", "energy_above_hull_meV_per_atom": 11, "magnetic_order": "none"}, "notes_on_the_results": {"notes": ["Charges from +1 to −3 were calculated, in a supercell of 72 atoms whose images lie 9.5 Å apart. There, at one mean-value k-point, away from Γ, VASP relaxed 20 defect structures with PBEsol, and then, with r²SCAN, the best at each charge that the defect held. A relaxation stops, often at its first step in the second functional, once it is predicted to gain under 4 meV more in the first or 8 meV in the second, and that gain is counted. One that runs out of steps may have up to 50 meV left. The size correction (after Kumagai and Oba) uses a static permittivity of 14.7 to 15.6 by axis. Of two sites it is on the one that is lowest at a charge of +1, by 0.11 eV in PBEsol. Its other charges were started only there, and on another site its levels may differ.", "Aligned by the mean electrostatic potential, HSE06's valence-band top lies 0.79 eV below r²SCAN's, and its conduction-band bottom 0.48 eV above r²SCAN's, whose gap is 3.08 eV with the supercell's settings. These values leave out spin–orbit coupling, which hardly changes the ground state's gap. Unless it is said below, a deep level stays put while those edges move, so its depth changes by that edge's shift.", "The formation energies and levels are from single points in our DFT code with r²SCAN, at the same k-point, on the structures that VASP relaxed: the perfect cell's and the defect's at charges of +1, 0, −1, −2 and −3. The elements' energies are our DFT code's too, as the chemical potentials are. The structures, the spins, the orbitals that decide which states count and the relaxation that follows a capture are VASP's. So are r²SCAN's own gap and band edges above.", "At a charge of +1, it has 1 Te at 2.32 Å and 2 Sc at 2.43 Å, where O had 1 Te at 1.94 Å and 2 Sc at 2.11 Å. At a charge of −1, it has 2 Sc at 2.34 Å, 1 Te at 2.50 Å and 3 O at 2.78 Å, where O had 1 Te at 1.94 Å, 2 Sc at 2.11 Å and 3 O at 2.83 to 2.91 Å, and lies 0.3 Å off the site. At a charge of −3, it has 2 Sc at 2.40 Å, 1 Te at 2.51 Å and 5 O at 2.79 to 2.91 Å, where O had 1 Te at 1.94 Å, 2 Sc at 2.11 Å and 5 O at 2.73 to 2.91 Å, and lies 0.6 Å off the site.", "The following capture's numbers are only for information, and aren't settled, since the energy of one of its two charges isn't. At a charge of −1 the defect can capture a hole from the valence-band top, which frees 2.96 eV. The atoms then move, by 2.7 amu^½ Å in mass-weighted distance, and give 1.05 eV to phonons, so the emission peaks at 1.91 eV. Of that relaxation, 0.32 eV is the correction for the cell's size, mostly for the ions' polarisation beyond it. The motion and its forces are only those within the cell. By the forces that set off that motion, the phonons' mean energy is 71 meV, and so the Huang–Rhys factor is 15. That makes the band 0.65 eV wide at half its height in the cold, and 0.69 eV at 300 K. The two states' parabolas cross 0.87 eV up, which is the classical barrier to capture without light. Any error in HSE06's gap passes into these energies. This capture is at the level (0/−1), 2.96 eV above the valence-band top and 1.38 eV below the conduction-band bottom. That isn't among the levels above, since the state at a charge of 0 misses being stable by 0.13 eV where it comes nearest. In that state, with one unpaired electron and 70% of the atoms' spin on one Te and four O, it has 2 Sc at 2.36 Å, 1 Te at 2.43 Å and 2 O at 2.78 to 2.87 Å, where O had 1 Te at 1.94 Å, 2 Sc at 2.11 Å and 2 O at 2.83 to 2.91 Å.", "At a charge of −1, but for the move of the conduction-band bottom to HSE06's, electrons are bound hardly more deeply than in the perfect crystal, if at all, and may lie on the host. So that charge isn't counted. At a charge of −3, but for the move of the conduction-band bottom to HSE06's, electrons are bound hardly more deeply than in the perfect crystal, if at all, and may lie on the host. So that charge isn't counted. Whether a charge more negative than +1 is stable isn't known, since that turns on an energy that this method can't give.", "These numbers aren't settled, and are only for information. With the Fermi level at the valence-band top, the formation energy came out at 3.93 eV at a charge of 0, 6.89 eV at −1, 10.58 eV at −2 and 13.70 eV at −3. Counted from the valence-band top, the runs put the level (+1/−1) at 3.09 eV and the level (−1/−3) at 3.40 eV.", "Cl₂ and O₂ are taken as no richer than at 1000 K and 1 bar, and all else is at 0 K. The supercell's shape and volume were held, and the strain around this Cl reaches its images, so the formation energies may be too high or too low.", "Only the nearest neighbours are listed, so longer bonds may be left out. HSE06 often makes so wide a gap too narrow, by a few tenths of an eV or, in the widest, by over 2 eV, so levels may lie further from one edge or both than is given, and one just inside the true gap may be missed. The edges' error also passes into the formation energies of charged states, and of those with a shallow or localised carrier.", "The remaining notes are on the crystal's structure and ground state.", "The crystal lies 11 meV per atom above another structure of this formula, one from the Materials Project in space group P321."]}, "run_times": {"this_property": ["Our DFT code, r²SCAN single point (18 atoms, 75 k-points): 12 s on 4 vCPUs (Intel Xeon).", "Our DFT code, HSE06 single point with band energies (18 atoms, 32 k-points, bands at 1 k-point): 21 s on 16 vCPUs (AMD EPYC).", "Our DFT code, r²SCAN single point with band energies (18 atoms, 108 k-points, bands at 4 k-points): 21 s on 4 vCPUs (Intel Xeon).", "Our DFT code, r²SCAN DFPT Γ-point phonons, permittivity and Born charges with their ground state (18 atoms, 75 k-points, further k-points of its own for the field's response): 21 s on 16 vCPUs (AMD EPYC).", "pydefect, finite-size charge corrections, 22 runs: 2 to 3 s each on 4 vCPUs (AMD EPYC), summing to 49 s.", "Our DFT code, r²SCAN single point, 6 runs (72 atoms, 1 k-point): from 48 s to 99 s (spin-polarised) on 4 vCPUs (Intel Xeon), summing to 6.5 min.", "Its runs, timed or not, include those on the perfect crystal, and any on an element, but not those behind its hull of competing phases."]}}